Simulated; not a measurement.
{"formula": "La3Ge4Si2", "space_group": "C2/m", "property": "relaxed structure and formation energy", "method": {"name": "r²SCAN", "program": "dft", "known_error": "On alloys and other crystals with few anions or none in our tests, it missed measured formation enthalpies by 0.05 eV per atom and volumes by 1.5% on average. Its competing phases and elements may have used any of our builds. Put on one zero, their energies agreed within 0.13 meV per atom in nine of ten, but about one magnetic run in fifty ended in another state."}, "notes": ["A learned potential took the relaxation's first steps, and DFT finished it. No distortion of lower symmetry was looked for, except any that an order of spins or orbitals brings, so the crystal may be unstable against one.", "The hull is built from a list of measured and predicted phases of these elements, in the same method. Most of those were relaxed by a learned potential and then loosely by DFT, which in a few left the potential's cell as it was.", "The states at the Fermi level are averaged over about 0.1 eV.", "A label such as La1 counts that element's sites, in the structure's order.", "The formation energy is relative to double hcp La, diamond Ge and diamond Si.", "Our list of phases has no other structure of this formula, so none was compared."], "caution": "Some of these results are doubtful; see the notes after them.", "structure": {"cell": {"a": 11.473, "b": 4.342, "c": 8.531, "beta": 98.88}, "sites": [["La", "2a", 0, 0, 0], ["La", "4i", 0.3357, 0, 0.3358], ["Ge", "4i", 0.0702, 0, 0.3949], ["Ge", "4i", 0.2644, 0, 0.9243], ["Si", "4i", 0.4027, 0, 0.7339]], "relaxed_in": "r²SCAN", "before_relaxation": {"source": "a calculated one from the Alexandria database", "space_group": "C2/m", "cell": {"a": 11.61, "b": 4.176, "c": 8.988, "beta": 104.03}, "sites": [["La", "2a", 0, 0, 0], ["La", "4i", 0.333, 0, 0.3367], ["Ge", "4i", 0.0555, 0, 0.3844], ["Ge", "4i", 0.2794, 0, 0.9347], ["Si", "4i", 0.3873, 0, 0.7242]]}}, "values": {"formation_energy_eV_per_atom": -0.68, "energy_above_hull_meV_per_atom": 69, "cohesive_energy_eV_per_atom": 4.75, "band_gap_eV": 0.0, "states_at_fermi_level_per_eV_per_atom": 0.61, "unenhanced_sommerfeld_coefficient_mJ_per_K2_per_mol_of_atoms": 1.43, "density_g_per_cm3": 6.04, "volume_Å3_per_atom": 23.33, "magnetic_order": "none", "dimensions_of_bonding": 3, "is_polar": false, "nearest_neighbours_Å": {"Ge–Si": 2.44, "La–Si": 3.15, "La–Ge": 3.16}, "neighbours": {"La1": "8 Ge (2 at 3.20, 2 at 3.34 and 4 at 3.45 Å) and 4 Si at 3.21 Å", "La2": "4 Si (1 at 3.15, 1 at 3.36 and 2 at 3.47 Å) and 8 Ge at 3.16 to 3.48 Å", "Ge1": "2 Si at 2.47 Å, 1 Ge at 2.59 Å and 6 La at 3.16 to 3.43 Å", "Ge2": "1 Si at 2.44 Å, 2 Ge at 2.57 Å and 6 La at 3.19 to 3.48 Å", "Si": "3 Ge (1 at 2.44 and 2 at 2.47 Å) and 6 La at 3.15 to 3.47 Å"}, "lowest_mixture_of_other_formulas": [{"formula": "La3Ge5", "space_group": "Fdd2", "share_of_atoms": 0.711, "formation_energy_eV_per_atom": -0.855, "structure_is_from": "the Materials Project"}, {"formula": "LaSi2", "space_group": "I4_1/amd", "share_of_atoms": 0.2, "formation_energy_eV_per_atom": -0.705, "structure_is_from": "the Materials Project"}, {"formula": "Si", "share_of_atoms": 0.089}], "energy_above_that_mixture_meV_per_atom": 69}, "notes_on_the_results": {"notes": ["In a separate calculation of its elastic constants at 0 K, a strain lowered the structure's energy, so it came out mechanically unstable. These values are for it undistorted.", "No lower state came from starting with parallel or opposed spins."]}, "run_times": {"relaxation_and_ground_state": ["The learned potential PET-MAD, first guess at the structure, which DFT may not use (9 atoms): 12 s on 4 vCPUs (AMD EPYC).", "r²SCAN single point, 4 runs (9 atoms): from 12 s (162 k-points, light settings) to 17 s (48 k-points, spin-polarised) on 4 vCPUs (AMD EPYC), summing to 54 s.", "r²SCAN single point, 9 runs: from 8 s (9 atoms, 162 k-points, spin-polarised, light settings) to 18 s (18 atoms, 96 k-points, spin-polarised, light settings) on 16 vCPUs (AMD EPYC), summing to 1.7 min.", "r²SCAN relaxation (9 atoms, 200 k-points, 13 steps): 24 s on 16 vCPUs (AMD EPYC).", "r²SCAN single point with band energies (9 atoms, 225 k-points, bands at 324 k-points): 12 s on 16 vCPUs (AMD EPYC).", "Together these used 41 vCPU-minutes."]}}